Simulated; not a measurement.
{"formula": "La5Zn3", "space_group": "I4/mcm", "property": "electric field gradients and quadrupole couplings", "method": {"name": "r²SCAN", "program": "dft", "known_error": "In our tests on 74 crystals, none a known magnet or with a U, 83 quadrupole couplings lay typically 10% from the measured ones, but small ones can be far off, and in four salts with nearly degenerate d orbitals Fe's Mössbauer splittings were mostly 1.6 to 3 times too large."}, "notes": ["The gradients are for atoms at rest. Vzz is the tensor's principal value of largest size. A coupling is the size of eQVzz/h, for the isotope's tabulated quadrupole moment Q (Stone, IAEA, INDC(NDS)-0833, 2021). A site's number counts its element's sites in the structure's order.", "The gradients are those of the magnetic state, whose order, uneven filling of the orbitals or slight distortion can give a site a gradient or an asymmetry that the structure's symmetry forbids. Where it makes a site's atoms differ, the largest is given. An NQR line leaves out the hyperfine field of that order, which would split it."], "caution": "Some of these results are doubtful; see the notes after them.", "values": {"sites": {"La1": {"Vzz_1e21_V_per_m2": 24.9, "asymmetry": 0.0, "Vzz_axis": "along c (towards a neighbouring La)", "isotope": "139La", "quadrupole_coupling_size_MHz": 124, "highest_NQR_line_MHz": 26.5}, "La2": {"Vzz_1e21_V_per_m2": -8.53, "asymmetry": 0.14, "Vzz_axis": "at right angles to c", "isotope": "139La", "quadrupole_coupling_size_MHz": 42.5, "highest_NQR_line_MHz": 9.09}, "Zn1": {"Vzz_1e21_V_per_m2": 4.19, "asymmetry": 0.0, "isotope": "67Zn", "quadrupole_coupling_size_MHz": 12.3, "highest_NQR_line_MHz": 3.7}, "Zn2": {"Vzz_1e21_V_per_m2": 2.0, "asymmetry": 0.39, "isotope": "67Zn", "quadrupole_coupling_size_MHz": 5.91, "highest_NQR_line_MHz": 1.73}}}, "structure": {"cell": {"a": 12.453, "c": 5.905}, "sites": [["La", "4b", 0, 0.5, 0.25], ["La", "16k", 0.0905, 0.2204, 0], ["Zn", "4a", 0, 0, 0.25], ["Zn", "8h", 0.1604, 0.6604, 0]], "relaxed_in": "r²SCAN", "starting_structure": "a calculated one from the Alexandria database"}, "ground_state": {"method": "r²SCAN", "program": "dft", "energy_above_hull_meV_per_atom": 60, "magnetic_order": "ferromagnetic"}, "notes_on_the_results": {"notes": ["At Zn1 and Zn2, a coarser mesh of k-points may change the gradient by up to a quarter, or by 0.04 × 10²¹ V/m² where it is small.", "The remaining notes are on the crystal's structure and ground state.", "Another structure of this formula, one from Alexandria in space group P4/mmm, lies 57 meV per atom below the crystal.", "DFT often gives a metal weak moments that the real one lacks, so this one's may not be real."]}, "run_times": {"this_property": ["r²SCAN single point with electric field gradients, 2 runs (16 atoms, spin-polarised): 64 s (192 k-points) and 85 s (375 k-points) on 16 vCPUs (Intel Xeon)."]}}